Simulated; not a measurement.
{"conductor": "Re (hcp)", "space_group": "P6_3/mmc (194)", "shape": "a free-standing (0001) film", "atoms_in_the_bare_cut's_repeat": "Re13", "nominal_thickness_nm_at_r²SCAN's_lattice": 2.9, "series": ["The (0001) films of Re (hcp)", "Conductors' bare films of about 3 nm in thickness"], "about": "The ballistic conductance counts the channels that are open along the current, with the atoms at rest. It's the most that this perfect periodic structure could pass, with ideal contacts, and isn't a resistivity: a real line conducts far less once it's longer than a mean free path, and roughness can scatter its surface's states most.", "method": "Plane-wave PAW DFT in VASP, in r²SCAN, PBEsol, RPBE and PBEsol+SOC, at 450 eV, with the datasets Re, about 15 Å of vacuum and no dipole correction. The structure is r²SCAN's, and in PBEsol and RPBE it's scaled evenly to that method's own bulk volume, without being relaxed again. PBEsol+SOC adds spin–orbit coupling to PBEsol's converged potential, without further self-consistency. The self-consistent run, which gives the work function, has a Gaussian smearing of 0.06 eV, and k-points that span 60 Å or more. In its fixed potential we took the bands and their slopes at 762 k-points in r²SCAN, on a mesh that is 2 times as fine near the Fermi level. Our own script then continued each level linearly across its cell of that mesh, found the chemical potential at 300 K, and averaged the number of open channels over the electrons' energies. The bulk's values are calculated likewise, along the same direction. The nominal thickness is that of a layer that holds the conductor's atoms at the bulk's mean volume for an atom. The excess energy is at 0 K, over as much of the bulk crystal as its atoms make. 1 fΩ m² is 10⁻¹⁵ Ω m², and one quantum is 77.5 µS.", "structure_found_by": "It's a flat cut through the crystal. It keeps r²SCAN's bulk lattice along its plane, in the shortest repeat. PBEsol relaxed all its atoms, both as cut and from a shaken start with no symmetry. The shaken one ended no lower, to within 6 meV, so r²SCAN then relaxed the other. Longer repeats and other packings weren't searched, so it needn't be the lowest form, and a real film might reconstruct or break up. r²SCAN's relaxation has 0.1 eV of smearing, and k-points that span 40 Å or more. With those it also tried a start with parallel moments and one with mixed signs, and larger moments where a start didn't settle. No moment of 0.1 μB stayed that lowers the cell by 3 meV, so the final runs start with no spin. r²SCAN was also searched again with its final run's settings, from parallel and mixed moments, and the lowest settled state is taken if it's over 3 meV lower, in that method alone and with no further relaxation.", "tests": "Our sums gave free electrons' exact conductance within 1% in one, two and three dimensions, but they can miscount at a node or a small gap, usually upwards, unless the mesh there is very fine. Several metals' bulk conductances are within about 1% of those that a second code, our DFT code, gave by another method, and CoSi's and CuAl2's within 3%. A finer mesh moved most tested bulks' by at most about 1%. In seven films, of Cu, Ru, Mo, NiAl, MoP, CoSi and NbAs, a cutoff of 600 eV, 5 Å more vacuum, denser k-points or a finer mesh for the bands moved r²SCAN's conductance by at most 1.1%, its excess energy by 0.4% and its work function by 0.03 eV (0.7%). ", "lab_check": "The conductance hasn't been checked against measurements. The work functions missed our check, on 24 clean faces of ten elements, in films of 1.5 nm or more, against Derry, Kern and Worth's recommended values (as arXiv:1902.07811 quotes them). On average r²SCAN's were 0.28 eV (5.9%) off, PBEsol's 0.20 eV (4.2%) and RPBE's 0.41 eV (8.7%), mostly too low, where our mark was 5%. Their changes between faces were 38 to 43% off, against a mark of 35%, though about 89% had the right sign.", "doubts": ["Some of these results are doubtful; see the notes after them."], "results": {"r²SCAN": {"ballistic_conductance_along": {"[11-20]": {"in_quanta_of_2e2_over_h_per_nm_of_width": 40.6, "per_area_of_the_cross_section_per_fOhm_m2": 1.08, "the_bulk's_per_fOhm_m2": 1.11, "over_the_bulk's": 0.976, "quanta_with_the_chemical_potential_shifted_by_eV": {"-0.2": 45.6, "-0.1": 42.3, "+0.1": 38.6, "+0.2": 37.8}, "conductivity_over_the_bulk's_if_all_states_had_one_lifetime": 0.95}, "[1-100]": {"in_quanta_of_2e2_over_h_per_nm_of_width": 40.9, "per_area_of_the_cross_section_per_fOhm_m2": 1.09, "the_bulk's_per_fOhm_m2": 1.11, "over_the_bulk's": 0.982, "quanta_with_the_chemical_potential_shifted_by_eV": {"-0.2": 45.0, "-0.1": 42.3, "+0.1": 39.2, "+0.2": 38.6}, "conductivity_over_the_bulk's_if_all_states_had_one_lifetime": 0.95}}, "density_of_states_at_the_chemical_potential_per_eV_and_atom_of_the_conductor": 0.699, "the_bulk's_density_of_states": 0.708, "work_function_eV": 4.96, "excess_energy_eV_per_atom": 0.174, "excess_energy_per_nominal_surface_J_m2": 2.76}, "PBEsol": {"lengths_scaled_by": 0.9967, "ballistic_conductance_along": {"[11-20]": {"in_quanta_of_2e2_over_h_per_nm_of_width": 42.3, "per_area_of_the_cross_section_per_fOhm_m2": 1.13, "the_bulk's_per_fOhm_m2": 1.16, "over_the_bulk's": 0.982, "quanta_with_the_chemical_potential_shifted_by_eV": {"-0.2": 47.7, "-0.1": 44.7, "+0.1": 39.8, "+0.2": 38.9}, "conductivity_over_the_bulk's_if_all_states_had_one_lifetime": 0.959}, "[1-100]": {"in_quanta_of_2e2_over_h_per_nm_of_width": 42.7, "per_area_of_the_cross_section_per_fOhm_m2": 1.14, "the_bulk's_per_fOhm_m2": 1.16, "over_the_bulk's": 0.99, "quanta_with_the_chemical_potential_shifted_by_eV": {"-0.2": 47.1, "-0.1": 44.7, "+0.1": 40.5, "+0.2": 39.7}, "conductivity_over_the_bulk's_if_all_states_had_one_lifetime": 0.959}}, "density_of_states_at_the_chemical_potential_per_eV_and_atom_of_the_conductor": 0.748, "the_bulk's_density_of_states": 0.742, "work_function_eV": 5.03, "excess_energy_eV_per_atom": 0.188, "excess_energy_per_nominal_surface_J_m2": 2.98}, "RPBE": {"lengths_scaled_by": 1.0086, "ballistic_conductance_along": {"[11-20]": {"in_quanta_of_2e2_over_h_per_nm_of_width": 40.8, "per_area_of_the_cross_section_per_fOhm_m2": 1.08, "the_bulk's_per_fOhm_m2": 1.1, "over_the_bulk's": 0.981, "quanta_with_the_chemical_potential_shifted_by_eV": {"-0.2": 46.1, "-0.1": 43.1, "+0.1": 38.5, "+0.2": 37.8}, "conductivity_over_the_bulk's_if_all_states_had_one_lifetime": 0.954}, "[1-100]": {"in_quanta_of_2e2_over_h_per_nm_of_width": 41.1, "per_area_of_the_cross_section_per_fOhm_m2": 1.09, "the_bulk's_per_fOhm_m2": 1.1, "over_the_bulk's": 0.988, "quanta_with_the_chemical_potential_shifted_by_eV": {"-0.2": 45.5, "-0.1": 43.0, "+0.1": 39.2, "+0.2": 38.6}, "conductivity_over_the_bulk's_if_all_states_had_one_lifetime": 0.954}}, "density_of_states_at_the_chemical_potential_per_eV_and_atom_of_the_conductor": 0.77, "the_bulk's_density_of_states": 0.775, "work_function_eV": 4.76, "excess_energy_eV_per_atom": 0.156, "excess_energy_per_nominal_surface_J_m2": 2.43}, "PBEsol+SOC": {"lengths_scaled_by": 0.9967, "ballistic_conductance_along": {"[11-20]": {"in_quanta_of_2e2_over_h_per_nm_of_width": 37.5, "per_area_of_the_cross_section_per_fOhm_m2": 1.01, "the_bulk's_per_fOhm_m2": 0.973, "over_the_bulk's": 1.03, "quanta_with_the_chemical_potential_shifted_by_eV": {"-0.2": 44.2, "-0.1": 41.3, "+0.1": 36.4, "+0.2": 35.3}, "conductivity_over_the_bulk's_if_all_states_had_one_lifetime": 1.02}, "[1-100]": {"in_quanta_of_2e2_over_h_per_nm_of_width": 37.6, "per_area_of_the_cross_section_per_fOhm_m2": 1.01, "the_bulk's_per_fOhm_m2": 0.974, "over_the_bulk's": 1.04, "quanta_with_the_chemical_potential_shifted_by_eV": {"-0.2": 43.2, "-0.1": 41.0, "+0.1": 36.7, "+0.2": 35.7}, "conductivity_over_the_bulk's_if_all_states_had_one_lifetime": 1.02}}, "density_of_states_at_the_chemical_potential_per_eV_and_atom_of_the_conductor": 0.67, "the_bulk's_density_of_states": 0.667}}, "agreement_on_the_conductance_per_area": {"[11-20]": {"range_across_methods_as_percent_of_their_mean": 12, "it_is": "within 3% of the bulk's in at least one method"}, "[1-100]": {"range_across_methods_as_percent_of_their_mean": 13, "it_is": "within 3% of the bulk's in at least one method"}}, "inside_the_film": {"about": "In r²SCAN. The shares of the conductance along [11-20] weigh each state by its projections on the atoms' spheres, which favour d orbitals.", "layers": 13, "spacings_of_the_top_layers_in_the_bulk_and_here_A": [[2.231, 2.087], [2.231, 2.317], [2.231, 2.171]], "percent_of_the_conductance_by_layer_from_the_top": [["Re", 9.1], ["Re", 6.0], ["Re", 7.8], ["Re", 7.1], ["Re", 8.5], ["Re", 7.2], ["Re", 8.6], ["Re", 7.2], ["Re", 8.5], ["Re", 7.1], ["Re", 7.8], ["Re", 6.0], ["Re", 9.1]]}, "structure_in_r²SCAN": {"repeat_A": [[2.7583, 0.0, 0.0], [1.3791, 2.3887, 0.0]], "currents'_directions": {"[11-20]": [1.0, 0.0, 0.0], "[1-100]": [0.0, -1.0, 0.0]}, "atoms_A": [["Re", 1.379, 0.796, 7.599], ["Re", 2.758, 1.592, 9.686], ["Re", 1.379, 0.796, 12.003], ["Re", 2.758, 1.592, 14.174], ["Re", 1.379, 0.796, 16.453], ["Re", 2.758, 1.592, 18.659], ["Re", 1.379, 0.796, 20.9], ["Re", 2.758, 1.592, 23.141], ["Re", 1.379, 0.796, 25.347], ["Re", 2.758, 1.592, 27.626], ["Re", 1.379, 0.796, 29.797], ["Re", 2.758, 1.592, 32.114], ["Re", 1.379, 0.796, 34.201]]}, "notes_on_the_results": {"doubts": ["A start with moments didn't settle or gave no result, so a lower magnetic state may be missed."]}, "run_times": ["r²SCAN relaxation of a bulk crystal, in VASP, 2 runs (2 atoms): 23 to 32 s each on 16 vCPUs (AMD EPYC).", "r²SCAN bands of a bulk crystal, in VASP (2 atoms): 216 s on 16 vCPUs (AMD EPYC).", "PBEsol relaxation of a bulk crystal, in VASP, 2 runs (2 atoms): 10 to 29 s each on 16 vCPUs (AMD EPYC).", "PBEsol bands of a bulk crystal, in VASP (2 atoms): 91 s on 16 vCPUs (Intel Xeon).", "RPBE relaxation of a bulk crystal, in VASP, 2 runs (2 atoms): 10 to 31 s each on 16 vCPUs (AMD EPYC, Intel Xeon).", "RPBE bands of a bulk crystal, in VASP (2 atoms): 67 s on 16 vCPUs (AMD EPYC).", "PBEsol bands with spin–orbit coupling of a bulk crystal, in VASP (2 atoms): 320 s on 16 vCPUs (Intel Xeon).", "PBEsol relaxation of a film, in VASP, 2 runs (13 atoms): 506 to 1,054 s each on 16 vCPUs (AMD EPYC, Intel Xeon).", "r²SCAN relaxation of a film, in VASP (13 atoms): 1,108 s on 16 vCPUs (Intel Xeon).", "r²SCAN single point of a film, in VASP, 5 runs (13 atoms): 1,330 to 8,907 s each on 16 vCPUs (AMD EPYC, Intel Xeon).", "r²SCAN bands of a film, in VASP (13 atoms): 6,592 s on 16 vCPUs (AMD EPYC).", "r²SCAN single point of a bulk crystal, in VASP (2 atoms): 23 s on 16 vCPUs (Intel Xeon).", "PBEsol bands of a film, in VASP (13 atoms): 3,320 s on 16 vCPUs (Intel Xeon).", "PBEsol single point of a bulk crystal, in VASP (2 atoms): 15 s on 16 vCPUs (Intel Xeon).", "RPBE bands of a film, in VASP (13 atoms): 3,662 s on 16 vCPUs (AMD EPYC).", "RPBE single point of a bulk crystal, in VASP (2 atoms): 13 s on 16 vCPUs (AMD EPYC).", "PBEsol bands with spin–orbit coupling of a film, in VASP (13 atoms): 18,665 s on 16 vCPUs (Intel Xeon)."]}